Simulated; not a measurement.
{"material": "amorphous Sn₆₁Si₂₇In₁₂ oxide", "family": "amorphous oxide semiconductors", "design": {"base": "Sn", "second": "In", "second_percent": 12, "third": "Si", "third_percent": 27, "fourth": null, "fourth_percent": 0}, "nominal_atomic_percent": {"In": 4.08, "O": 65.99, "Si": 9.18, "Sn": 20.75}, "method": "One cell of this glass, which learned potentials quenched from the melt and DFT then relaxed. One cell's values scatter about the glass's. Springs kept the hot anions from pairing. So fast a quench leaves more disorder than a real glass has, and the composition may really crystallise or unmix. VASP then calculated the cells in r²SCAN+rVV10 at one k-point, without spin. A cell counts as relaxed if no force is over 0.15 eV/Å. A learned potential proposes how the ions follow a strain or a field, and directions in which it slides are pinned. That can leave one cell's modulus a fifth too high. The moduli are Voigt's averages, an upper bound. Neighbours are counted within 1.32 times the cation's usual distance to its three nearest anions, and their means are over the cations. The mean bond length averages each kind of bond's median. The formation energy is from the elements' crystals and molecules, whose runs had their own cutoff and k-meshes, with no correction. The electrons' responses are plain r²SCAN's. ε∞ is from our DFT code, by perturbation theory on a 3×3×3 mesh, with the cells as VASP had relaxed them. The ions' part of κ is VASP's, with Born charges from a finite field at one k-point. The spectrum is VASP's, of independent electrons on a 3×3×3 mesh, with the empty bands raised by HSE06's shift. Tauc's line is fitted where α is 30,000 to 200,000 per cm, and no gap is given where it ends well below the cells' lowest transitions. The index is at 633 nm, from our DFT code's ε∞, with that spectrum's dispersion.", "check_against_measurements": {"summary": "Against measurements on dense films and bulk glasses of oxides and oxynitrides, this method's mean error, and its root-mean-square error in a change, were: density 1% low and 5% (45 cases); Young's modulus 18% low and 21% (29 cases); index 1% high and 3% (34 cases); dielectric constant κ 3% low and 37% (76 cases); Tauc gap 13% low and 23% (31 cases, and 1 with no value). Over amorphous materials of all sorts, they were 1% high and 2% for 50 bond lengths, and 1% high and 13% for 53 coordination numbers. No formation energy or thermal conductivity was compared. Those cases had ε∞ from VASP's finite field at one k-point, so the index and κ with our DFT code's ε∞ haven't been compared with measurements.", "properties": {"density": {"bar": "met", "least_change_taken_as_resolved": "12%"}, "Young's modulus": {"bar": "missed, with an error in a change of 21% (23% among films), against a bar of 11% and 64% for predicting no change", "least_change_taken_as_resolved": "26%"}, "refractive index": {"bar": "missed, with an error in a change of 4.1% among films, against a bar of 3.5% and 19% for predicting no change", "least_change_taken_as_resolved": "7%"}, "dielectric constant κ": {"bar": "missed, with an error in a change of 37% (45% among films), against a bar of 15% and 90% for predicting no change", "least_change_taken_as_resolved": "57%"}, "mean bond length": {"bar": "missed, with an error in a change of 2.7% among films, against a bar of 2% and 22% for predicting no change", "least_change_taken_as_resolved": "4%"}, "mean coordination number": {"bar": "missed, with an error in a change of 13% (15% among films), against a bar of 10% and 69% for predicting no change", "least_change_taken_as_resolved": "17%"}}}, "atoms_in_the_cell": {"In": 4, "O": 66, "Si": 9, "Sn": 21}, "density_g_per_cm3": 5.44, "youngs_modulus_gpa": 104.338, "mean_coordination": 5.294, "mean_bond_length_angstrom": 1.991, "formation_energy_ev_per_atom": -2.029, "static_dielectric_constant": 12.085, "refractive_index": 1.954, "bulk_modulus_gpa": 88.873, "shear_modulus_gpa": 39.997, "electronic_dielectric_constant": 3.678, "hse06_gap_between_levels_at_gamma_ev": 2.684, "failures": [], "structure_from_the_learned_potential": {"cubic_cell_side_angstrom": 10.939, "positions_angstrom": {"In": [[2.423, 7.741, 9.514], [4.514, 8.379, 2.625], [2.779, 5.521, 3.657], [6.373, 9.007, 5.436]], "O": [[7.802, 2.149, 3.094], [2.772, 0.245, 7.655], [6.509, 5.007, 4.079], [5.26, 0.082, 9.124], [4.856, 0.721, 5.467], [4.876, 1.336, 2.694], [7.042, 1.531, 7.535], [0.151, 3.989, 10.069], [7.547, 10.488, 1.637], [4.087, 2.273, 8.353], [0.564, 8.517, 10.002], [5.507, 9.96, 3.66], [9.44, 6.154, 4.585], [9.94, 1.577, 5.88], [1.517, 5.857, 8.054], [6.063, 5.127, 9.785], [10.035, 6.889, 7.09], [0.285, 10.718, 3.802], [6.578, 5.697, 6.727], [0.074, 2.408, 3.623], [3.51, 3.681, 3.578], [4.307, 7.005, 9.899], [0.787, 4.822, 4.389], [3.9, 1.914, 0.041], [1.334, 6.157, 0.047], [4.605, 4.189, 0.802], [8.074, 7.994, 6.165], [3.823, 6.534, 2.003], [1.417, 1.128, 10.044], [0.403, 9.012, 1.546], [9.606, 1.469, 8.648], [1.731, 3.75, 1.321], [2.854, 9.809, 10.448], [8.837, 9.123, 9.953], [5.976, 7.915, 1.125], [2.121, 7.433, 4.31], [0.144, 0.961, 1.373], [2.322, 8.512, 7.486], [6.338, 2.556, 9.846], [10.519, 3.802, 6.888], [3.156, 5.889, 5.929], [7.137, 4.944, 1.162], [2.855, 9.627, 2.802], [5.161, 3.606, 5.927], [10.122, 0.006, 10.394], [8.854, 7.494, 1.29], [9.732, 6.497, 9.639], [2.282, 1.572, 5.28], [10.301, 8.596, 4.895], [4.15, 5.059, 8.076], [0.257, 6.706, 2.597], [7.632, 0.291, 9.788], [4.974, 7.639, 4.525], [7.868, 3.627, 5.693], [0.447, 10.291, 6.742], [9.616, 4.571, 2.608], [2.291, 1.208, 2.659], [9.022, 9.953, 7.694], [7.005, 7.567, 9.109], [7.886, 10.486, 4.798], [2.629, 4.192, 9.789], [5.068, 8.213, 7.068], [2.732, 9.779, 5.405], [8.664, 4.187, 8.601], [2.289, 3.605, 6.731], [8.927, 2.814, 0.405]], "Si": [[0.658, 1.142, 2.887], [6.471, 4.479, 5.659], [9.464, 7.367, 5.604], [10.521, 5.523, 3.515], [1.991, 10.041, 6.877], [9.058, 10.794, 9.161], [6.485, 1.105, 8.997], [2.732, 5.073, 7.274], [1.536, 4.525, 10.876]], "Sn": [[0.972, 10.292, 0.09], [3.6, 0.257, 3.973], [4.499, 3.598, 9.774], [5.57, 6.553, 8.214], [3.895, 2.193, 6.385], [8.76, 7.921, 8.354], [3.392, 0.628, 9.514], [10.535, 2.021, 10.512], [7.715, 3.995, 10.372], [10.644, 7.291, 0.516], [7.752, 4.064, 2.896], [6.756, 0.531, 3.158], [10.549, 5.156, 8.364], [3.509, 2.743, 1.853], [8.72, 2.615, 7.156], [0.724, 2.928, 5.423], [7.652, 8.878, 0.597], [1.003, 8.789, 3.425], [3.47, 7.859, 5.836], [9.784, 10.556, 5.611], [5.266, 6.066, 0.635]]}}, "structure_relaxed_by_dft": {"cubic_cell_side_angstrom": 10.915, "positions_angstrom": {"In": [[2.407, 7.706, 9.494], [4.507, 8.366, 2.611], [2.769, 5.511, 3.649], [6.338, 9.014, 5.443]], "O": [[7.776, 2.154, 3.057], [2.772, 0.241, 7.649], [6.495, 5.026, 4.065], [5.264, 0.059, 9.131], [4.854, 0.696, 5.469], [4.862, 1.341, 2.703], [7.025, 1.534, 7.522], [0.16, 3.976, 10.032], [7.529, 10.458, 1.649], [4.11, 2.254, 8.34], [0.553, 8.5, 9.966], [5.482, 9.943, 3.651], [9.414, 6.123, 4.569], [9.919, 1.573, 5.86], [1.518, 5.85, 8.046], [6.056, 5.12, 9.764], [10.014, 6.875, 7.067], [0.277, 10.7, 3.801], [6.573, 5.694, 6.724], [0.065, 2.414, 3.616], [3.485, 3.661, 3.59], [4.289, 6.983, 9.888], [0.79, 4.813, 4.383], [3.895, 1.901, 0.051], [1.323, 6.143, 0.051], [4.597, 4.175, 0.814], [8.039, 7.977, 6.143], [3.807, 6.515, 2.005], [1.435, 1.133, 10.019], [0.392, 8.996, 1.537], [9.594, 1.478, 8.617], [1.72, 3.732, 1.326], [2.857, 9.773, 10.442], [8.83, 9.106, 9.919], [5.964, 7.9, 1.114], [2.087, 7.414, 4.33], [0.131, 0.964, 1.365], [2.317, 8.487, 7.476], [6.334, 2.55, 9.845], [10.498, 3.801, 6.86], [3.156, 5.865, 5.92], [7.129, 4.945, 1.164], [2.832, 9.596, 2.794], [5.156, 3.6, 5.912], [10.123, 0.001, 10.344], [8.822, 7.489, 1.286], [9.695, 6.47, 9.623], [2.283, 1.557, 5.273], [10.26, 8.574, 4.865], [4.149, 5.039, 8.064], [0.261, 6.7, 2.588], [7.63, 0.291, 9.772], [4.962, 7.623, 4.516], [7.859, 3.629, 5.66], [0.445, 10.264, 6.722], [9.608, 4.567, 2.571], [2.277, 1.196, 2.644], [9.0, 9.939, 7.657], [6.989, 7.56, 9.093], [7.858, 10.48, 4.789], [2.634, 4.184, 9.777], [5.051, 8.202, 7.065], [2.736, 9.757, 5.397], [8.64, 4.186, 8.568], [2.282, 3.583, 6.736], [8.919, 2.81, 0.387]], "Si": [[0.644, 1.144, 2.878], [6.459, 4.486, 5.642], [9.426, 7.343, 5.581], [10.505, 5.51, 3.5], [1.99, 10.017, 6.867], [9.05, 10.779, 9.12], [6.473, 1.103, 8.988], [2.728, 5.052, 7.268], [1.53, 4.512, 10.858]], "Sn": [[0.978, 10.27, 0.093], [3.581, 0.25, 3.97], [4.498, 3.582, 9.76], [5.553, 6.542, 8.206], [3.9, 2.182, 6.375], [8.742, 7.904, 8.33], [3.399, 0.609, 9.505], [10.528, 2.013, 10.483], [7.707, 4.0, 10.347], [10.609, 7.281, 0.509], [7.747, 4.074, 2.899], [6.738, 0.536, 3.159], [10.525, 5.147, 8.338], [3.503, 2.731, 1.859], [8.702, 2.617, 7.13], [0.73, 2.921, 5.409], [7.627, 8.873, 0.571], [0.986, 8.765, 3.416], [3.456, 7.833, 5.826], [9.76, 10.533, 5.587], [5.255, 6.051, 0.639]]}}, "run_times": ["r²SCAN response to a field in our DFT code, 4 runs (97 to 100 atoms): 25 to 38 s each on one H100."]}